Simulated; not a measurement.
{"formula": "Ba3InZr2O9", "space_group": "P-3m1", "property": "magnetic ordering temperature, exchange couplings and magnons", "method": {"name": "r²SCAN linear response, with a classical Monte Carlo", "program": "The DFT code and UppASD 6.0.2"}, "notes": ["These values belong to the calculated collinear order, which may well not be the real one, and another order would have others.", "The spins are turned slightly, with all the electrons free to relax, and the energy is mapped on E = −Σ J e·e over pairs of unit vectors, so a positive J favours parallel spins.", "The Curie–Weiss temperature is much rougher than an ordering temperature, and can have the wrong sign where couplings compete.", "A coupling's neighbours are the number of such pairs that an atom of its first site has, on average.", "An element's sites are numbered as they come in the structure.", "The remaining notes are on the crystal's structure and ground state.", "r²SCAN can give a metal moments that are too large, or that the real one lacks, and can choose the wrong order."], "caution": "Some of these results are doubtful; see the notes after them.", "values": {"curie_temperature_K": 67, "mean_field_temperature_K": 88, "curie_weiss_temperature_K": 88, "model_keeps_the_order": true, "magnon_bandwidth_meV": 569, "spin_wave_stiffness_meV_Å2": 690, "exchange_stiffness_pJ_per_m": 1.2, "mean_spins_with_what_they_induce_μB": {"O1": 0.08, "O2": 0.12}, "chief_couplings": [{"pair": "O2–O2", "distance_Å": 2.93, "neighbours": 2, "J_meV": 3.03}, {"pair": "O2–O2", "distance_Å": 3.03, "neighbours": 2, "J_meV": 1.95}, {"pair": "O2–O2", "distance_Å": 3.06, "neighbours": 2, "J_meV": 1.42}, {"pair": "O2–O2", "distance_Å": 4.31, "neighbours": 1, "J_meV": 1.77}, {"pair": "O1–O2", "distance_Å": 2.95, "neighbours": 4, "J_meV": 1.89}, {"pair": "O1–O2", "distance_Å": 4.18, "neighbours": 2, "J_meV": 1.65}, {"pair": "O1–O2", "distance_Å": 4.22, "neighbours": 4, "J_meV": 0.82}, {"pair": "O1–O1", "distance_Å": 2.98, "neighbours": 4, "J_meV": 1.09}]}, "structure": {"cell": {"a": 5.969, "c": 7.325}, "sites": [["Ba", "1a", 0, 0, 0], ["Ba", "2d", "1/3", "2/3", 0.3382], ["In", "1b", 0, 0, 0.5], ["Zr", "2d", "1/3", "2/3", 0.8329], ["O", "3e", 0.5, 0, 0], ["O", "6i", 0.1695, 0.8305, 0.6709]], "relaxed_in": "r²SCAN", "starting_structure": "a calculated one from the Alexandria database"}, "ground_state": {"method": "r²SCAN", "program": "dft", "energy_above_hull_meV_per_atom": 45, "magnetic_order": "ferromagnetic", "kind_of_order_is_decided_in_this_method": false}, "notes_on_the_results": {"notes": ["No d or f shell in it has a moment of over 0.25 μB, so the model takes the atoms with the largest moments for its spins. Such moments needn't act as rigid spins, so its temperatures may be far off.", "An oxide or a halide without a gap is often a false metal, whose couplings can be far from the real crystal's.", "In this calculation it is a metal.", "All of one atom's couplings add up to: O1 +17.9, O2 +24.4 meV. The model fades them out between 12 and 24 Å, and each sum is of the faded ones, though the chief couplings are given whole.", "In the model this order is stable against every small turn, so no spiral, canting or other order lies lower.", "Moments this small change their size as they turn, which the model leaves out, so the temperatures may be wrong by a factor of two or more. Couplings that oppose this order cancel 37% of those that favour it. The Monte Carlo's figure is sensitive to errors in that share.", "The magnons are from linear spin-wave theory without anisotropy. The higher magnons would be broadened by the electrons' spin flips. The model holds these small moments at a fixed size, so its magnons may be far off.", "The response is on a k-mesh of 525 points, with a smearing of 0.1 eV.", "A metal's distant couplings converge slowly. In our test on 142 metals of up to 16 atoms, by the force theorem, a k-mesh 1.5 times as fine, with the couplings faded out by 36 Å, changed the mean-field temperature by a median 1%. It changed those stiffnesses and magnon speeds that we would give as values by a median 3%, and one in ten by over 14%, and it reversed the order's stability against small turns in 9 of the metals.", "The remaining notes are on the crystal's structure and ground state.", "The magnetic order is undecided, since the lowest states are too close to rank with confidence.", "The ground state's Fermi level lies about 0.2 eV below a gap of about 4.6 eV, with 1 hole between them for every 15 atoms. The crystal's carriers and moments are those of holes in its anions' p bands. A functional without exact exchange spreads such holes too far, and so can a hybrid on the same symmetric structure. A real crystal would probably trap them, on single anions or in bonds between two, and not be a magnetic metal."]}, "run_times": {"this_property": ["r²SCAN single point (15 atoms, 100 k-points, spin-polarised, light settings): 11 s on 4 vCPUs (AMD EPYC).", "r²SCAN single point with exchange couplings (15 atoms, 525 k-points, spin-polarised): 16 min on 8 vCPUs (Intel Xeon).", "UppASD, classical Heisenberg Monte Carlo temperature scan with the model's ground state and spin waves (9 spins and 10,287 couplings per cell, supercells of some thousands of spins): 5.3 min on 4 vCPUs (AMD EPYC).", "Together these used 2.5 vCPU-hours."]}}